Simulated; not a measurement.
{"formula": "Ba6In2P", "space_group": "P2_1/c", "property": "relaxed structure and formation energy", "method": {"name": "r²SCAN", "program": "dft", "known_error": "On alloys and other crystals with few anions or none in our tests, it missed measured formation enthalpies by 0.05 eV per atom and volumes by 1.5% on average. Its competing phases and elements may have used any of our builds. Put on one zero, their energies agreed within 0.13 meV per atom in nine of ten, but about one magnetic run in fifty ended in another state."}, "notes": ["A learned potential took the relaxation's first steps, and DFT finished it. No distortion of lower symmetry was looked for, except any that an order of spins or orbitals brings, so the crystal may be unstable against one.", "The hull is built from a list of measured and predicted phases of these elements, in the same method. Most of those were relaxed by a learned potential and then loosely by DFT, which in a few left the potential's cell as it was.", "The states at the Fermi level are averaged over about 0.1 eV.", "A label such as Ba1 counts that element's sites, in the structure's order.", "Our list of phases has no other structure of this formula, so none was compared."], "caution": "Some of these results are doubtful; see the notes after them.", "structure": {"cell": {"a": 8.119, "b": 11.042, "c": 11.421, "beta": 123.9}, "sites": [["Ba", "4e", 0.1673, 0.0432, 0.3169], ["Ba", "4e", 0.2063, 0.7477, 0.071], ["Ba", "4e", 0.3643, 0.1301, 0.0438], ["In", "4e", 0.2744, 0.0866, 0.686], ["P", "2a", 0, 0, 0]], "relaxed_in": "r²SCAN", "before_relaxation": {"source": "a calculated one from the Alexandria database", "space_group": "P2_1/c", "cell": {"a": 7.942, "b": 11.09, "c": 11.439, "beta": 122.43}, "sites": [["Ba", "4e", 0.1671, 0.0445, 0.3138], ["Ba", "4e", 0.2044, 0.7459, 0.0689], ["Ba", "4e", 0.3685, 0.132, 0.0428], ["In", "4e", 0.2744, 0.0875, 0.6843], ["P", "2a", 0, 0, 0]]}}, "values": {"formation_energy_eV_per_atom": -0.582, "energy_above_hull_meV_per_atom": 64, "cohesive_energy_eV_per_atom": 2.85, "band_gap_eV": 0.0, "states_at_fermi_level_per_eV_per_atom": 0.34, "unenhanced_sommerfeld_coefficient_mJ_per_K2_per_mol_of_atoms": 0.8, "density_g_per_cm3": 4.24, "volume_Å3_per_atom": 47.21, "magnetic_order": "antiferromagnetic", "kind_of_order_is_decided_in_this_method": true, "net_moment_μB_per_formula_unit": 0.0, "dimensions_of_bonding": 3, "is_polar": false, "nearest_neighbours_Å": {"Ba–P": 3.07, "Ba–In": 3.71}, "neighbours": {"Ba1": "1 P at 3.11 Å and 2 In at 3.83 and 3.84 Å", "Ba2": "1 P at 3.12 Å and 3 In (1 at 3.77, 1 at 3.85 and 1 at 3.97 Å)", "Ba3": "1 P at 3.07 Å and 3 In (1 at 3.71, 1 at 3.76 and 1 at 3.78 Å)", "In": "8 Ba at 3.71 to 3.97 Å", "P": "6 Ba (2 at 3.07, 2 at 3.11 and 2 at 3.12 Å) [PBa₆ octahedron]"}, "lowest_mixture_of_other_formulas": [{"formula": "Ba28In11", "space_group": "Imm2", "share_of_atoms": 0.637, "formation_energy_eV_per_atom": -0.395, "structure_is_by_analogy": true}, {"formula": "Ba3P2", "space_group": "I-42d", "share_of_atoms": 0.278, "formation_energy_eV_per_atom": -1.243, "structure_is_from": "the Materials Project"}, {"formula": "BaIn", "space_group": "Cmcm", "share_of_atoms": 0.085, "formation_energy_eV_per_atom": -0.579, "structure_is_from": "the Materials Project"}], "energy_above_that_mixture_meV_per_atom": 64}, "notes_on_the_results": {"notes": ["The formation energy is relative to bcc Ba, tetragonal In and black P (measured enthalpies usually start from red P or else from white P, which lies higher).", "Only some starts reach its moments, and DFT often gives such a metal moments that the real one lacks, so this one's may not be real."]}, "run_times": {"relaxation_and_ground_state": ["The learned potential PET-MAD, first guess at the structure, which DFT may not use (18 atoms): 7 s on 4 vCPUs (AMD EPYC).", "r²SCAN single point (18 atoms, 12 k-points, spin-polarised): 56 s on 4 vCPUs (Intel Xeon).", "r²SCAN single point, 17 runs (light settings): from 9 s (18 atoms, 40 k-points) to 1.9 min (18 atoms, 40 k-points, spin-polarised) on 16 vCPUs (Intel Xeon), summing to 16 min.", "r²SCAN relaxation, 9 runs: from 41 s (18 atoms, 48 k-points, 7 steps) to 7.5 min (36 atoms, 30 k-points, spin-polarised, 7 steps) on 16 vCPUs (Intel Xeon), summing to 24 min.", "r²SCAN single point with band energies (36 atoms, 64 k-points, bands at 73 k-points, spin-polarised): 6.3 min on 16 vCPUs (Intel Xeon).", "Together these used 12 vCPU-hours."]}}